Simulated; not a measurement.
{"reaction": "[Ti(OH)₄(H₂O)₂] + HCO₃⁻ + H⁺ ⇌ [Ti(HCO₃)(OH)₃(H₂O)₂] + H₂O", "what": "Exchange of hydroxide, oxide or water for HCO₃⁻, and a proton, to give Ti(IV) with 1 × carbonate, at a net charge of 0", "ligand": {"name": "carbonate", "as_a_neutral_molecule": "H₂CO₃", "SMILES_without_its_movable_protons,_and_with_its_donors_numbered": "[O-:1]C([O-:2])=[O:3]"}, "about": "An equilibrium in water at 25 °C and infinite dilution, of the sort that decides what wet etches, cleans and polishes dissolve and keep in solution. A complex here has one central atom, and is given in its lowest form found, with whatever number of bound waters that has. Ions and ligands are crossed to fill series, so many of these species would really precipitate, polymerise or react further, or form too slowly to be seen, and none of that is considered.", "series": ["Exchange of hydroxide, oxide or water for HCO₃⁻, and a proton, to give M(IV) with 1 × carbonate, at a net charge of 0", "Exchange of hydroxide, oxide or water for L, with a charge of −1, and a proton, to give Ti(IV) with 1 × L, at a net charge of 0", "Exchange of hydroxide, oxide or water for HCO₃⁻, and a proton, to give Ti(IV) with n × carbonate, at a net charge of 0", "Exchange of hydroxide, oxide or water for HCO₃⁻, and a proton, to give Ti(IV) with 1 × carbonate, at a net charge of q"], "method": {"solvent": "There are two models of the water, both inside a continuum. The fuller one gives each solute 12 explicit outer waters, beyond any that are bound to its centre. The other has no outer waters. The continuum has no hydrogen bonds, and hydrates small or highly charged ions too weakly, so without outer waters a reaction that neutralises charge is often too favourable by many powers of ten.", "structures": "The learned potential OrbMol-v2, with a cheap continuum and corrections from DFT, searched the number of bound waters, the donors, the protons' places, the shape and the conformation. The lowest forms were then relaxed in B3LYP-D4 by PySCF, in C-PCM water with SMD's radii, with def2-SVP on H to F, def2-TZVP on heavier atoms (less the main groups' f functions), and diffuse functions on N, chalcogens and halogens. They were ranked by their free energy in ωB97M-V, the main method, less 8 kJ/mol for each bound water, which is our estimate of its gain from outer waters. The lowest was given outer waters, as were any close second and any likely form with one or two more bound waters, which may last only among outer ones. The lowest of those was then taken, by that method and the potential's vibrations, or by DFT's own where those were in doubt. It's used in every method. The model with no outer waters uses the form from which that cluster was begun, which needn't be its own lowest. Except under its clusters, a species is described below as it is with no outer waters.", "outer_waters": "The learned potential searched about 250 arrangements of the outer waters on that form, and B3LYP-D4 relaxed the whole of the likeliest cluster in which the solute keeps its protons and ligands. Its vibrations are from one-sided differences of DFT's forces, less the potential's estimate of their anharmonic error. A solute X has the chemical potential of X(H₂O)₁₂, less that of (H₂O)₁₂ at a twelfth of the liquid's concentration. One minimum so stands for the liquid's many arrangements. Bound waters may come off as it relaxes, which leaves more than 12 outer ones, and those further ones are subtracted at water's own chemical potential. The solute's conformation isn't searched again among the waters, so it may keep an inner hydrogen bond that they would really open. A free ligand, or an ion with only water's ligands, usually has the mean of two or three independent searches. Any CCSD(T) value with outer waters is ωB97M-V's, plus what CCSD(T) changes in the reaction without them, in which each proton is for this counted as H₃O⁺ less H₂O. There is none if a species has another form among the waters.", "free_energies": "All methods share the terms for nuclear motion: a rigid rotor with B3LYP-D4's unscaled harmonic vibrations, from differences of its forces, with Grimme's free-rotor entropy for modes under about 100 cm⁻¹. Small imaginary wavenumbers, which waters' nearly free turns often give, count as real. The terms include the spin's multiplicity and the symmetry number, which for a complex and its clusters is that of its donors on the nearest ideal polyhedron, halved if it's chiral and its ligand isn't. A linear complex has the whole molecule's, if that is larger. Other forms, conformers and orbital degeneracy aren't counted. Solutes are at 1 mol/L, and water is the pure liquid.", "stand_ins": "So it searched again, with a closed-shell element standing in for the centre, for the outer waters of [Ti(OH)₄(H₂O)₂], and for the outer waters of [Ti(HCO₃)(OH)₃(H₂O)₂]. DFT relaxed both results with the real element, and the second was taken if it was clearly lower or a new form.", "energies": "Final energies are single points by PySCF, in the def2-TZVPD basis with density fitting, in SMD's continuum of water at 25 °C, with SMD18's radii for Br and I and at least 2 Å for each metal. Elements past Kr have def2's scalar-relativistic core potentials, and there is no other relativity, no spin–orbit coupling and no counterpoise correction. The second continuum is C-PCM, with 1.2 times the van der Waals radii (1.32 Å for H, and at least 2.4 Å for metals) and no surface tensions. The values in a vacuum are on the same structures. There most ions with two or more negative charges don't bind their last electrons, which only the basis holds in. CCSD(T) is a composite estimate of its basis limit in a vacuum, with ωB97M-V's solvation energy added: Hartree–Fock in quadruple zeta, MP2's correlation extrapolated from triple and quadruple zeta (both by PySCF), and Psi4's DLPNO-CCSD(T) less its local MP2 in triple zeta, with its normal cut-offs, but for a tight one on pairs and looser ones on triples. The bases are jun-cc-pV(n+d)Z for H, B to F and Al to Cl, cc-pwCVnZ for the d block, and aug-cc-pwCVnZ less its highest diffuse shell for the heavier p block, with core potentials from Cu on. The d block's outer cores and the heavier p block's d shells are correlated, and other cores are frozen. On 14 small reactions of ours, the local approximation was 0.014 eV (0.6% of their mean size) from canonical CCSD(T) on average, and at most 0.04 eV (3%), and bound every complex a little too weakly. The local approximation can err more for a metal's oxo ions than for other species. On seven such reactions it was within 0.04 eV of canonical CCSD(T) for four, and off by 1.0, 2.2 and 2.3 powers of ten for the rest, the last being for HMnO₄'s pKa with no outer waters, which it puts at −2.0 against the canonical −4.3 (about 50% off).", "water": "With outer waters, a water molecule's chemical potential is the step from (H₂O)₁₂ to (H₂O)₁₃, by the means of about 16 searches of each. Without them, it's that of one molecule in the continuum, at 55.34 mol/L.", "protons": "With outer waters, the proton's chemical potential is calculated, as the step from (H₂O)₁₂ to H⁺(H₂O)₁₂. Without them it isn't calculated: its hydration free energy is −1112.5 kJ/mol, which Tissandier and colleagues derived from measurements (as given by Kelly, Cramer and Truhlar, J. Phys. Chem. B 111, 408).", "properties": "Charges, spins and Wiberg's bond orders are of ωB97M-V's orbitals in SMD, in intrinsic atomic orbitals that are built on the free atoms' Hartree–Fock orbitals. The frontier levels are that calculation's too, where the lowest empty one is often a diffuse state, and the dipole is about the centre of mass.", "tests": "Of 464 species that were searched again with twice the starts, 13 came out over 14 kJ/mol lower with outer waters, which is 2.5 powers of ten in a constant, and 13 as much higher. The largest fall was 25 kJ/mol. Of 925 searches of outer waters on ions that had several, 1 ended over 25 kJ/mol above their middle one, or the lower of two. Such a stray is left out, but wouldn't be noticed in a complex with a ligand, which nearly always has only one. In 189 reactions with no outer waters, ωB97M-V/def2-QZVPPD was 2.9 kJ/mol from the main method on average (4.2% of their free energies' mean size). In 189 reactions with no outer waters, ωB97M-V by Psi4 was 0.9 kJ/mol from the main method on average (1.3% of their free energies' mean size).", "runs": "The runs below include those on rival forms, whose warnings needn't apply to the forms that are used."}, "results": [{"model": "with 12 outer waters", "equation": "[Ti(OH)₄(H₂O)₂] + HCO₃⁻ + H⁺ ⇌ [Ti(HCO₃)(OH)₃(H₂O)₂] + H₂O", "known_error": "We found too few measured constants of this sort to check it. As a rough guide, this is the check of our binding constants. Against 553 binding constants that were measured, or follow from measured constants, ωB97M-V's values with 12 outer waters were 2.5 powers of ten off on average (50% of their mean size), with a mean error of +1.8.", "scatter": "Independent searches of one solute's outer waters scatter by about 6 kJ/mol, which here is a standard deviation of about 1.4 in the value.", "log₁₀ K of exchange": {"ωB97M-V": 11.6, "PBE0-D3(BJ)": 9.8, "r²SCAN-D4": 8.9, "CCSD(T)": 13.4}, "agreement": "The 4 methods agree in sign, and span 4.5, or 39% of ωB97M-V's value. They share the structures and the model of the water, whose errors aren't in that spread."}, {"model": "with no outer waters", "equation": "[Ti(OH)₄(H₂O)₂] + HCO₃⁻ + H⁺ ⇌ [Ti(HCO₃)(OH)₃(H₂O)₂] + H₂O", "known_error": "We found too few measured constants of this sort to check it. As a rough guide, this is the check of our binding constants. Against 553 binding constants that were measured, or follow from measured constants, ωB97M-V's values with no outer waters were 9.3 powers of ten off on average (185% of their mean size), with a mean error of +9.3.", "log₁₀ K of exchange": {"ωB97M-V": 7.7, "PBE0-D3(BJ)": 10.4, "r²SCAN-D4": 9.5, "LC-ωPBE-D3(BJ)": 10.4, "CCSD(T)": 11.1}, "agreement": "The 5 methods agree in sign, and span 3.4, or 44% of ωB97M-V's value. They share the structures and the model of the water, whose errors aren't in that spread.", "in_another_continuum": {"ωB97M-V in C-PCM": 9.8}}], "free_energy's_parts_kJ_per_mol": {"ωB97M-V energy in a vacuum": -1461.3, "ωB97M-V SMD solvation": 235.9, "the protons' cited hydration": 1112.5, "B3LYP-D4 nuclear motion, with spin and symmetry": 69.1, "total with no outer waters": -43.8, "ωB97M-V change to the model with outer waters": -22.6, "total with 12 outer waters": -66.3}, "species": [{"species": "[Ti(OH)₄(H₂O)₂]", "spin": "singlet", "coordination_number": 6, "shape": "distorted octahedral", "opposite_each_other": ["H₂O and OH", "H₂O and OH", "OH and OH"], "bonds_to_the_centre": [{"donor": "OH", "B3LYP-D4_lengths_Å": [1.843, 1.851, 1.873, 1.9], "ωB97M-V_bond_orders": [0.96, 0.92, 0.86, 0.77]}, {"donor": "H₂O", "B3LYP-D4_lengths_Å": [2.32, 2.424], "ωB97M-V_bond_orders": [0.22, 0.17]}], "ωB97M-V_charges_e": {"Ti": 1.49, "OH, on average": -0.43, "H₂O, on average": 0.12}, "most_positive_proton": {"on": "O", "ωB97M-V_charge_e": 0.427, "B3LYP-D4_bond_length_Å": 0.97}, "ωB97M-V_levels_eV": {"highest filled": -10.737, "lowest empty": 0.595}, "ωB97M-V_dipole_D": 10.85, "ωB97M-V_SMD_solvation_energy_kJ_per_mol": -156.3, "CCSD_T1_diagnostic": 0.0224, "B3LYP-D4_zero_point_energy_kJ_per_mol": 260.5, "symmetry_number": 2, "searched": {"relaxations by the learned potential": 264, "constitutions ranked by DFT": 17, "forms that DFT began to relax": 7}, "other_forms": [{"form": "[Ti(OH)₄]", "spin": "singlet", "shape": "tetrahedral", "donors": {"OH": 4}, "free_energy_above_it_with_no_outer_waters_kJ_per_mol": {"ωB97M-V": -23.2, "PBE0-D3(BJ)": -31.7, "r²SCAN-D4": -17.3, "LC-ωPBE-D3(BJ)": -33.4}}, {"form": "[Ti(OH)₄(H₂O)]", "spin": "singlet", "shape": "trigonal bipyramidal", "donors": {"OH": 4, "H₂O": 1}, "free_energy_above_it_with_no_outer_waters_kJ_per_mol": {"ωB97M-V": -15.1, "PBE0-D3(BJ)": -18.9, "r²SCAN-D4": -11.7, "LC-ωPBE-D3(BJ)": -19.8}}], "forms_compared_with_outer_waters": {"about": "Each is from its own search, and as DFT left it. Their free energies are by ωB97M-V and the learned potential's vibrations, and are unsure by about 10 kJ/mol. ", "forms": [{"form": "[Ti(OH)₄(H₂O)₂]", "spin": "singlet", "shape": "octahedral", "donors": {"OH": 4, "H₂O": 2}, "free_energy_kJ_per_mol": 0}, {"form": "[Ti(OH)₄(H₂O)]", "spin": "singlet", "shape": "trigonal bipyramidal", "donors": {"OH": 4, "H₂O": 1}, "free_energy_kJ_per_mol": 0}, {"form": "[Ti(OH)₄]", "spin": "singlet", "shape": "tetrahedral", "donors": {"OH": 4}, "free_energy_kJ_per_mol": 4}]}, "its_clusters_with_outer_waters": [{"hydrogen_bonds_given_to_the_outer_waters": 8, "hydrogen_bonds_taken_from_them": 6, "ωB97M-V_charge_on_them_e": 0.03, "B3LYP-D4_bonds_to_the_centre_Å": {"OH": [1.845, 1.846, 1.859, 1.969], "H₂O": [2.232, 2.536]}, "ωB97M-V_chemical_potential_less_that_with_no_outer_waters_kJ_per_mol": 7.1}, {"hydrogen_bonds_given_to_the_outer_waters": 6, "hydrogen_bonds_taken_from_them": 6, "ωB97M-V_charge_on_them_e": 0.01, "B3LYP-D4_bonds_to_the_centre_Å": {"OH": [1.823, 1.834, 1.872, 1.958], "H₂O": [2.372, 2.415]}, "ωB97M-V_chemical_potential_less_that_with_no_outer_waters_kJ_per_mol": -1.8}]}, {"species": "HCO₃⁻", "spin": "singlet", "the_ligands'_movable_protons_are_on": {"O": 1}, "most_positive_proton": {"on": "O", "ωB97M-V_charge_e": 0.414, "B3LYP-D4_bond_length_Å": 0.972}, "ωB97M-V_most_negative_donor's_charge_e": -0.8, "ωB97M-V_levels_eV": {"highest filled": -9.707, "lowest empty": 1.004}, "ωB97M-V_dipole_D": 4.53, "ωB97M-V_SMD_solvation_energy_kJ_per_mol": -300.4, "CCSD_T1_diagnostic": 0.0161, "B3LYP-D4_zero_point_energy_kJ_per_mol": 67.7, "symmetry_number": 1, "searched": {"relaxations by the learned potential": 132, "constitutions ranked by DFT": 1, "forms that DFT began to relax": 1}, "its_clusters_with_outer_waters": [{"hydrogen_bonds_given_to_the_outer_waters": 1, "hydrogen_bonds_taken_from_them": 5, "ωB97M-V_charge_on_them_e": -0.24, "ωB97M-V_chemical_potential_less_that_with_no_outer_waters_kJ_per_mol": 4.0}, {"hydrogen_bonds_given_to_the_outer_waters": 1, "hydrogen_bonds_taken_from_them": 6, "ωB97M-V_charge_on_them_e": -0.27, "ωB97M-V_chemical_potential_less_that_with_no_outer_waters_kJ_per_mol": -8.4}, {"hydrogen_bonds_given_to_the_outer_waters": 1, "hydrogen_bonds_taken_from_them": 5, "ωB97M-V_charge_on_them_e": -0.25, "ωB97M-V_chemical_potential_less_that_with_no_outer_waters_kJ_per_mol": -4.6}]}, {"species": "[Ti(HCO₃)(OH)₃(H₂O)₂]", "spin": "singlet", "coordination_number": 6, "shape": "distorted octahedral", "opposite_each_other": ["H₂O and OH", "H₂O and OH", "O of HCO₃ and OH"], "bonds_to_the_centre": [{"donor": "O of HCO₃", "B3LYP-D4_lengths_Å": [2.085], "ωB97M-V_bond_orders": [0.38]}, {"donor": "OH", "B3LYP-D4_lengths_Å": [1.805, 1.836, 1.843], "ωB97M-V_bond_orders": [1.09, 0.96, 0.94]}, {"donor": "H₂O", "B3LYP-D4_lengths_Å": [2.237, 2.246], "ωB97M-V_bond_orders": [0.25, 0.24]}], "ωB97M-V_charges_e": {"Ti": 1.49, "HCO₃": -0.66, "H₂O, on average": 0.15, "OH, on average": -0.38}, "the_ligands'_movable_protons_are_on": {"O": 1}, "most_positive_proton": {"on": "O", "ωB97M-V_charge_e": 0.434, "B3LYP-D4_bond_length_Å": 0.971}, "ωB97M-V_levels_eV": {"highest filled": -10.742, "lowest empty": 0.504}, "ωB97M-V_dipole_D": 17.17, "ωB97M-V_SMD_solvation_energy_kJ_per_mol": -190.0, "CCSD_T1_diagnostic": 0.0221, "B3LYP-D4_zero_point_energy_kJ_per_mol": 302.9, "symmetry_number": 1, "searched": {"relaxations by the learned potential": 176, "constitutions ranked by DFT": 32, "forms that DFT began to relax": 9}, "other_forms": [{"form": "[Ti(CO₃)(OH)₂(H₂O)₂]", "spin": "singlet", "shape": "octahedral", "donors": {"O of CO₃": 2, "H₂O": 2, "OH": 2}, "free_energy_above_it_with_no_outer_waters_kJ_per_mol": {"ωB97M-V": -3.8, "PBE0-D3(BJ)": -4.3, "r²SCAN-D4": -3.3, "LC-ωPBE-D3(BJ)": -6.2}}, {"form": "[TiO(HCO₃)(OH)(H₂O)₂]", "spin": "singlet", "shape": "square pyramidal", "donors": {"O of HCO₃": 1, "O": 1, "H₂O": 2, "OH": 1}, "the_ligands'_movable_protons_are_on": {"O": 1}, "free_energy_above_it_with_no_outer_waters_kJ_per_mol": {"ωB97M-V": 11.0, "PBE0-D3(BJ)": 8.2, "r²SCAN-D4": 17.8, "LC-ωPBE-D3(BJ)": 2.3}}], "B3LYP-D4_atoms_Å": "Ti 0.000 0.000 0.000; O 2.022 -0.411 -0.303; C 2.694 -1.489 -0.147; O 2.257 -2.586 0.235; O 4.010 -1.411 -0.431; O 0.911 0.468 1.989; O 0.754 2.078 -0.397; O -1.504 0.777 0.711; O -0.382 -0.027 -1.803; O -0.264 -1.728 0.449; H 4.230 -0.507 -0.718; H -1.753 1.711 0.632; H 1.032 2.578 0.388; H 0.556 -2.292 0.441; H -0.666 0.783 -2.255; H 1.506 2.121 -1.010; H 1.871 0.612 2.003; H 0.518 1.205 2.483", "forms_compared_with_outer_waters": {"about": "Each is from its own search, and as DFT left it. Their free energies are by ωB97M-V and the learned potential's vibrations, and are unsure by about 10 kJ/mol. ", "forms": [{"form": "[Ti(HCO₃)(OH)₃(H₂O)₂]", "spin": "singlet", "shape": "octahedral", "donors": {"O of HCO₃": 1, "H₂O": 2, "OH": 3}, "the_ligands'_movable_protons_are_on": {"O": 1}, "free_energy_kJ_per_mol": 0}, {"form": "[Ti(CO₃)(OH)₂(H₂O)₂]", "spin": "singlet", "shape": "octahedral", "donors": {"O of CO₃": 2, "H₂O": 2, "OH": 2}, "free_energy_kJ_per_mol": 9}]}, "its_clusters_with_outer_waters": [{"hydrogen_bonds_given_to_the_outer_waters": 7, "hydrogen_bonds_taken_from_them": 4, "ωB97M-V_charge_on_them_e": 0.26, "B3LYP-D4_bonds_to_the_centre_Å": {"O of HCO₃": [2.063], "OH": [1.838, 1.844, 1.872], "H₂O": [2.135, 2.18]}, "ωB97M-V_chemical_potential_less_that_with_no_outer_waters_kJ_per_mol": -24.9}], "the_first_cluster's_B3LYP-D4_atoms_Å": "Ti 0.000 0.000 0.000; O 1.891 -0.821 0.078; C 2.338 -2.015 0.191; O 1.658 -3.055 0.106; O 3.654 -2.131 0.418; O 0.339 -0.074 2.152; O 1.135 1.795 0.217; O -1.543 0.952 0.333; O 0.158 0.303 -1.841; O -0.684 -1.705 0.011; H 4.056 -1.224 0.536; H -1.620 1.894 0.052; H 0.988 2.430 0.953; H 0.018 -2.407 0.019; H 0.075 1.242 -2.140; H 2.054 1.861 -0.148; H 1.267 0.138 2.447; H -0.261 0.534 2.642; O 4.622 0.343 0.889; H 5.573 0.473 1.024; H 4.347 0.988 0.193; O -1.687 1.574 3.029; H -2.155 0.861 3.530; H -1.879 1.380 2.084; O 2.554 4.082 -2.381; H 1.623 3.757 -2.427; H 2.509 4.900 -1.864; O -1.399 3.663 -0.209; H -0.878 3.812 0.614; H -2.153 4.270 -0.167; O -0.003 2.998 -2.486; H -0.530 3.322 -1.716; H -0.513 3.245 -3.272; O -2.827 -0.631 4.166; H -2.713 -1.242 3.395; H -3.784 -0.588 4.314; O 0.139 3.487 2.100; H -0.421 2.925 2.677; H 0.549 4.151 2.675; O 2.698 -0.082 -2.837; H 2.664 0.208 -3.761; H 1.765 -0.020 -2.517; O -2.432 -2.334 2.044; H -3.257 -2.589 1.605; H -1.820 -2.079 1.310; O 2.834 0.473 3.006; H 3.499 0.479 2.277; H 2.864 1.366 3.381; O 3.507 1.866 -1.071; H 3.293 1.182 -1.753; H 3.326 2.730 -1.514; O -0.652 -1.513 -3.727; H -0.366 -0.862 -3.042; H 0.176 -1.872 -4.078"}], "run_times": ["a search by a learned potential (OrbMol-v2, with a cheap continuum), with single points by B3LYP-D4 in C-PCM water in PySCF, 3 runs (3 to 18 atoms): 18 to 147 s each on 8 vCPUs (AMD EPYC).", "relaxation of the likeliest forms by B3LYP-D4 in C-PCM water, in PySCF, 3 runs (15 to 18 atoms): 50 to 633 s each on 8 vCPUs (AMD EPYC, Intel Xeon).", "a search by a learned potential (OrbMol-v2, with a cheap continuum), with single points and forces by B3LYP-D4 in C-PCM water in PySCF, 2 runs (18 to 21 atoms): 146 to 825 s each on 8 vCPUs (AMD EPYC, Intel Xeon).", "relaxation of the likeliest forms by B3LYP-D4 in C-PCM water, in PySCF, 2 runs (3 to 5 atoms): 17 to 44 s each on 4 vCPUs (AMD EPYC).", "vibrations by B3LYP-D4 in C-PCM water, in PySCF, 4 runs (3 to 12 atoms): 5 to 366 s each on 4 vCPUs (AMD EPYC, Intel Xeon).", "def2-TZVPD single points in PySCF, in four functionals in SMD water, and in ωB97M-V also in C-PCM and a vacuum, 11 runs (3 to 18 atoms): 11 to 541 s each on 4 vCPUs (AMD EPYC, Intel Xeon).", "vibrations by B3LYP-D4 in C-PCM water, in PySCF, 4 runs (15 to 18 atoms): 191 to 386 s each on 16 vCPUs (AMD EPYC).", "a search for forms with more bound waters by a learned potential (OrbMol-v2, with a cheap continuum), with single points by B3LYP-D4 in C-PCM water in PySCF, 2 runs (18 to 21 atoms): 66 to 77 s each on 8 vCPUs (AMD EPYC, Intel Xeon).", "a search of outer waters by a learned potential (OrbMol-v2, with a cheap continuum), 13 runs (41 to 54 atoms): 400 to 1,498 s each on 32 vCPUs (AMD EPYC, Intel Xeon).", "relaxation with outer waters by B3LYP-D4 in C-PCM water, in PySCF, 23 runs (41 to 54 atoms): 287 to 2,518 s each on 16 vCPUs (AMD EPYC, Intel Xeon).", "a search of outer waters by a learned potential (OrbMol-v2, with a cheap continuum), with a closed-shell stand-in for the centre, 10 runs (45 to 54 atoms): 612 to 1,806 s each on 32 vCPUs (AMD EPYC, Intel Xeon).", "def2-TZVPD single points in PySCF, in three functionals in SMD water, 9 runs (45 to 51 atoms): 791 to 1,401 s each on 16 vCPUs (AMD EPYC).", "vibrations with outer waters by B3LYP-D4 in C-PCM water, in PySCF, 9 runs (41 to 54 atoms): 1,123 to 3,650 s each on 32 vCPUs (AMD EPYC, Intel Xeon).", "def2-TZVPD single points in PySCF, in three functionals in SMD water, 3 runs (41 atoms): 730 to 974 s each on 8 vCPUs (AMD EPYC, Intel Xeon).", "def2-TZVPD single points in PySCF, in three functionals in SMD water (54 atoms): 1,043 s on 32 vCPUs (AMD EPYC)."]}